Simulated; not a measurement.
{"formula": "ScZn2In", "space_group": "Ama2", "property": "optical response and colour of a metal", "method": {"name": "r²SCAN", "program": "dft", "known_error": "In our tests on 21 metals, its reflectance near 633 nm missed the measured one by 4 percentage points in the median, but by 19 to 28 in copper, TiN and AuAl₂, and in an earlier test by 38 in VN."}, "notes": ["The spectrum is that of independent particles, without local fields or spin–orbit coupling. The free electrons' damping isn't calculated, but taken as 0.1 eV. The transitions between bands are smeared by 0.1 eV, and their lifetimes, which would smooth peaks and dips, are left out.", "A reflectance is a flat surface's at normal incidence, and the colour is that of its mirror reflection in daylight. They and ε are means over polarisations. The film is free-standing and has that mean ε, and the sunlight is AM1.5G. The sphere is far smaller than the wavelength, and a value for a range is a mean over photon energy.", "The lowest plasmon is taken as the first energy at which ε₁ rises through zero with an ε₂ under 2, or under 5 if that zero is sharp. The strongest peak of energy loss can lie far higher. Over 8 eV ε₁ often grazes zero, so the plasmon can be many eV wide, and another zero could have counted. Its energy hasn't been tested against measurement."], "structure": {"cell": {"a": 4.439, "b": 10.085, "c": 6.587}, "sites": [["Sc", "4b", 0.25, 0.138, 0], ["Zn", "4b", 0.25, 0.1759, 0.4636], ["Zn", "4b", 0.25, 0.4114, 0.771], ["In", "4b", 0.25, 0.3992, 0.2028]], "relaxed_in": "r²SCAN", "starting_structure": "a calculated one from the Open Quantum Materials Database"}, "values": {"unscreened_plasma_energy_of_free_electrons_eV": 4.72, "least_unscreened_plasma_energy_over_polarisations_eV": 3.97, "polarisation_of_plasmon_and_onset": "along b", "lowest_plasmon_eV": 12.86, "interband_onset_eV": null, "reflectance_percent": {"450 nm": 55, "550 nm": 56, "633 nm": 59, "650 nm": 60}, "permittivity_at_633_nm": {"ε1": -2.8, "ε2": 21}, "interband_ε2": {"0.5 eV": 41, "0.75 eV": 42, "1 eV": 41, "1.25 eV": 34, "1.5 eV": 29, "2 eV": 20, "3 eV": 15, "5 eV": 9.3}, "plasmonic_quality_−ε1/ε2_at_633_nm": 0.13, "colour_CIELAB": {"L*": 80, "a*": 1, "b*": 1, "C*": 2}, "sunlight_absorbed_by_an_opaque_piece_percent": 39, "daylight_through_a_10_nm_film_percent": 22, "width_of_hyperbolic_range_eV": 0.0, "absorption_of_a_small_sphere_in_water_um2_per_um3": {"400 to 700 nm": 14, "700 to 1350 nm": 4.5}, "mean_interband_ε2_from_800_to_2500_nm": 37}, "ground_state": {"method": "r²SCAN", "program": "dft", "energy_above_hull_meV_per_atom": 83, "magnetic_order": "none"}, "notes_on_the_results": {"notes": ["The free electrons' plasma energy is 4.72 eV (4.6 along a, 5.4 along b and 4.0 along c). The plasmon is given for light polarised along b, where the crystal conducts best. That polarisation's ε₁ first rises through zero at 2.97 eV, but with an ε₂ of 14 that is too damped to count as a plasmon. The lowest zero that is sharp, or has little loss, is the plasmon at 12.86 eV.", "For light polarised along b, the ε₂ of the transitions between bands is already over 1 at 0.3 eV, the lowest energy that is looked at, so no onset is given. A clear window, in which it stays under 1 just above the plasmon, is looked for only where the plasmon lies under 5 eV.", "At 633 nm, by axis, ε is 6.9 + 23i along a, −11 + 17i along b and −4.7 + 22i along c. Depending on the polarisation, it reflects 52% along a, 66% along b and 60% along c, a contrast of 13 points by the unrounded values.", "The absorption of a small sphere of it in water has no strong, clear peak between 0.5 and 5 eV, but rises to 49 μm² per μm³ by 5 eV. The sphere's plasmon needs ε₁ near −3.5 and a small ε₂.", "From 1.06 eV to 2.53 eV, ε₁ is negative for one polarisation and positive for another, and that is the widest of several such stretches. But to count as hyperbolic it has to be larger in size than ε₂ in both, and no such range is 0.05 eV wide. Within that stretch it comes nearest at 1.84 eV, where ε is 7.5 + 22i along a, −12 + 20i along b and −5.4 + 24i along c."]}, "run_times": {"this_property": ["r²SCAN single point with independent-particle optics (8 atoms, 420 k-points, 210-point k-mesh for the optics, 104 bands, k·p interpolation between the k-points): 1.9 min on 4 vCPUs (Intel Xeon)."]}}